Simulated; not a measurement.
{"material": "amorphous Si₅₀Y₂₉La₂₁ oxide", "nominal_atomic_percent": {"La": 7.64, "O": 63.64, "Si": 18.18, "Y": 10.55}, "how_its_cells_were_made": "The learned potential PET-MAD-S 1.6 cooled 6 melts of about 99 atoms (starting temperature 3900 to 4300 K) at 86 to 95 K/ps, with its pressure corrected to DFT's, to 45% of their starting temperature, and then to 300 K in a few ps. VASP, in r²SCAN+rVV10 without spin, then relaxed each glass's atoms and volume at 0 K. Springs kept the hot anions from pairing. So fast a quench leaves more disorder than a real glass has, and the composition may really crystallise or unmix.", "cells": 6, "density": {"method": "The volume that VASP's r²SCAN+rVV10 gave after the learned potential's quench.", "known_error": "It was 4% from the measured density (root mean square) in 45 oxide glasses and dense films.", "g_per_cm3": 4.25}, "thermal_conductivity": {"method": "Calculated by the harmonic theory of Allen and Feldman, in r²SCAN+rVV10 without spin, by our plane-wave PAW DFT code. That relaxed each cell's atoms again at its volume, to 0.003 eV/Å, and found its force constants by perturbation theory, at 500 eV and Γ. They were interpolated to 4×4×4 wavevectors, with the long-ranged forces of the Born charges. A mode's diffusivity sums its couplings to the others by the heat flux, and we gave that sum's delta function a Gaussian's standard deviation of 1.2 meV, which is four spacings of the lower half of the modes. The modes have Bose–Einstein statistics, and the structure is frozen at every temperature. Anharmonicity, the long free paths of sound waves, any electrons' heat and a film's interfaces are left out.", "known_error": "It usually reads low, and it failed its check on films. For about 55 bulk oxide glasses at room temperature, it gave a median 0.8 of the measured value, and 0.65 to 1.1 for eight in ten. About a quarter of those were measured as diffusivities, which we multiplied by our own heat capacities. For 19 oxide and nitride films the median was 0.8 too, but that range was 0.5 to 1.6, and it predicted the changes between one laboratory's films no better than assuming none. In–Zn and In–Ga–Zn oxides read 0.45 to 0.75, and no oxide of Hf or Zr could be checked. Other temperatures are nearly unchecked, and the cold values can be much lower still, as Si₃N₄'s was at 100 K.", "numerical_tests": "In tests on three to fourteen oxide cells each, other k-points, a higher cutoff or HSE06 moved the value at 300 K by under 2%. Twice the atoms moved Al₂O₃'s by 2%, and SiO₂'s by −1 ± 8%. VASP's force constants, with our own sum, agreed within 3% in two cells.", "cautions": ["Some of these results are doubtful; see the notes after them."], "at_300_k_w_per_m_k": 0.678, "its_standard_error_over_the_cells": 0.005, "by_cell_at_300_k_w_per_m_k": {"1": 0.682, "2": 0.671, "3": 0.658, "4": 0.676, "5": 0.698, "6": 0.682}, "thermal_diffusivity_at_300_k_mm2_per_s": 0.325, "by_temperature_w_per_m_k": {"100 K": 0.383, "150 K": 0.503, "200 K": 0.582, "250 K": 0.637, "300 K": 0.678, "400 K": 0.731, "500 K": 0.764, "600 K": 0.784}, "notes_on_the_results": {"cautions": ["In cell 6, some interpolated modes away from Γ are imaginary, and are left out."]}}, "minimum_thermal_conductivity": {"method": "Cahill and Pohl's formula, for comparison, with the speeds of sound from Voigt's averages of VASP's r²SCAN+rVV10 elastic constants. For those a learned potential proposed how the ions follow a strain.", "known_error": "For about 75 oxides and nitrides, the value at 300 K was a median 1.0 times the measured one, and 0.7 to 1.6 for eight in ten. Such cells' Young's moduli average about a fifth under the measured ones, so the speeds are probably a tenth low.", "longitudinal_and_transverse_speeds_km_per_s": [5.34, 2.83], "at_300_k_w_per_m_k": 0.95, "at_high_temperature_w_per_m_k": 1.1}, "thermodynamics": {"method": "Our harmonic sums over the same r²SCAN+rVV10 modes of our DFT code, at constant volume.", "known_error": "They weren't checked against measurements. They leave out anharmonicity, expansion, the glass transition and the configurational entropy.", "heat_capacity_j_per_g_k": {"100 K": 0.208, "150 K": 0.307, "200 K": 0.384, "250 K": 0.443, "300 K": 0.49, "400 K": 0.557, "500 K": 0.599, "600 K": 0.627}, "vibrational_entropy_at_300_k_j_per_k_and_mole_of_atoms": 18.4, "zero_point_energy_mev_per_atom": 81.9}, "vibrations": {"method": "Our sums over the same harmonic r²SCAN+rVV10 modes and Allen–Feldman diffusivities of our DFT code, with the cells pooled. A participation ratio is 1 where all atoms share a mode's energy equally.", "known_error": "They weren't checked against measurements. In four cells of various glasses, VASP's wavenumbers agreed within about 5 cm⁻¹ (root mean square). So small a cell describes the lowest band poorly, and overstates a localised mode's participation ratio.", "columns": ["per cent of the modes", "their mean diffusivity in mm²/s", "per cent of the conductivity at 300 K", "their mean participation ratio at Γ", "per cent of the infrared intensity at Γ, by the Born charges of every cell"], "by_wavenumber_per_cm": {"0 to 100": [8.6, 0.628, 23.8, 0.22, 1.1], "100 to 200": [17.7, 0.426, 32.2, 0.36, 6.3], "200 to 300": [16.0, 0.285, 18.0, 0.41, 11.0], "300 to 400": [11.8, 0.209, 8.8, 0.35, 7.9], "400 to 500": [11.9, 0.239, 8.7, 0.37, 12.4], "500 to 600": [9.1, 0.227, 5.4, 0.33, 7.4], "600 to 700": [2.6, 0.061, 0.3, 0.15, 2.0], "700 to 800": [2.9, 0.037, 0.2, 0.09, 3.1], "800 to 900": [5.3, 0.07, 0.5, 0.1, 12.4], "900 to 1000": [7.9, 0.156, 1.2, 0.17, 21.5], "1000 to 1100": [5.5, 0.209, 0.9, 0.14, 13.0], "1100 to 1200": [0.6, 0.133, 0.0, 0.05, 1.5], "1200 to 1300": [0.1, 0.016, 0.0, 0.02, 0.2]}}, "dielectric_response": {"method": "Perturbation theory in r²SCAN+rVV10 by our DFT code, on a shifted 2×2×2 mesh, with the ions' part from the harmonic modes at Γ. One soft mode can dominate that part in a cell, so these are medians over every cell.", "known_error": "These weren't themselves checked against measurements. In 356 oxide cells both constants were a median 2% above those of a method in VASP, whose static constant erred by about 25% against measured oxides. That one was 1.6 to 1.8 times too high for five of nine films with much La or Zr, and only 0.4 to 0.6 of the four highest measured constants, those of Nb₂O₅, SrTa₂O₆, LaLuO₃ and a bismuth borate.", "electronic_dielectric_constant": 3.15, "static_dielectric_constant": 12.1, "mean_born_charges_e": {"La": 4.02, "O": -2.0, "Si": 3.18, "Y": 3.7}}, "run_times": ["r²SCAN+rVV10 relaxation, perturbation theory with a field and Allen–Feldman sums in our DFT code, 6 runs (99 atoms): 483 to 549 s each on 16 vCPUs (AMD EPYC)."]}